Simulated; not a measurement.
{"formula": "SrAg2V4O12", "space_group": "P4/nbm", "property": "orbital make-up of the electronic states", "method": {"name": "r²SCAN, with Löwdin's projections of the states", "program": "our DFT code", "known_error": "In our tests on 61 crystals, our DFT code and VASP agreed within 0.05 eV on a centre and 1 point on a share nine times in ten, but another choice of orbitals often changes a share by 10 to 60% of itself, and typically moves a centre by 0.1 eV, or by 0.3 for an early metal's d and 0.7 for a metal's p."}, "notes": ["Our DFT code projects the states on free atoms' orbitals, made orthogonal by Löwdin's method, and our own script averages over energy, so counts and shares are approximate.", "A shell's centre is the mean energy of the middle 80% of its filled states, over all its element's atoms, and its marks are the means around their 10% and 90% points. Its count includes its share of the bonds, so a formally empty shell has one too.", "What a shell has below the lowest energy that is counted, as in the 2s bands of N, O and F, is left out, so its count can be short.", "Energies are from the valence-band top, and states are counted down to −12 eV. A shell may have gaps between its marks, so its centre is a mean and needn't be a level. Weight in a distant band can pull a mark far out, and the centre too.", "The shares of the highest filled and the lowest empty state are means over any states that are degenerate with them. Those within 0.3 eV can differ, since a flatter band nearby can outweigh that state.", "The rest of the states lies in shells that aren't named, such as most elements' outer s, or in no orbital, as between the atoms. Most metals' empty p shells aren't projected on, so their neighbours' counts and shares take in part of that weight.", "The empty d shell of Sr is projected on for the shares, and not for the counts.", "The d shell of Sr is wide enough to take in part of the neighbours' states, so its weight in the filled states can be too high.", "The remaining notes are on the crystal's structure and ground state.", "r²SCAN puts Cu's and Ag's filled d levels too high, so such a compound's gap is typically 0.8 to 1.5 eV too narrow, and can close."], "values": {"filled_shells": {"Ag 4d": {"electrons_per_atom": 9.8, "centre_eV": -1.39, "lower_mark_eV": -3.5, "upper_mark_eV": -0.3}, "V 3d": {"electrons_per_atom": 2.9, "centre_eV": -4.15, "lower_mark_eV": -5.1, "upper_mark_eV": -1.7}, "O 2p": {"electrons_per_atom": 4.8, "centre_eV": -3.29, "lower_mark_eV": -4.9, "upper_mark_eV": -1.5}}, "shares_within_0.3_eV_of_the_valence_band_top_percent": {"Ag 4d": 60, "O 2p": 24, "V 3d": 12, "the rest": 3}, "shares_within_0.3_eV_of_the_conduction_band_bottom_percent": {"V 3d": 73, "O 2p": 20, "Ag 4d": 2, "Sr 4d": 1, "the rest": 4}, "shares_of_the_highest_filled_state_percent": {"Ag 4d": 58, "O 2p": 31, "V 3d": 7, "the rest": 4}, "shares_of_the_lowest_empty_state_percent": {"V 3d": 79, "O 2p": 18, "the rest": 2}}, "structure": {"origin_choice": 2, "cell": {"a": 10.543, "c": 4.976}, "sites": [["Ag", "4e", 0, 0, 0], ["Sr", "2a", 0.25, 0.25, 0], ["V", "8l", 0.5332, 0.25, 0.5], ["O", "8m", 0.1336, 0.8664, 0.3458], ["O", "16n", 0.0529, 0.1796, 0.2652]], "relaxed_in": "r²SCAN", "starting_structure": "a calculated one from the Materials Project"}, "ground_state": {"method": "r²SCAN", "program": "our DFT code", "energy_above_hull_meV_per_atom": 0, "magnetic_order": "none"}, "run_times": {"this_property": ["Our DFT code, r²SCAN single point with density of states, 2 runs (38 atoms, 45 k-points, 396-point k-mesh for the density of states): 54 to 55 s each on 16 vCPUs (AMD EPYC).", "Of these, the runs added for the analysis of the shells (methods run: r²SCAN) used 15 vCPU-minutes.", "Of these, the runs added for the analysis of the band edges (methods run: r²SCAN) used 14 vCPU-minutes.", "A calculation may also rest on runs that weren't added for it."]}}